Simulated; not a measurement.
{"formula": "CeFe4P12", "space_group": "Im-3", "property": "point defect", "of": {"defect": "As on P's site"}, "method": {"name": "HSE06 supercell at one k-point, with the atoms held where r²SCAN left them after a search in PBEsol, and corrected for its size", "program": "VASP 6.6.1, with our DFT code for the band gap and the permittivities, and pydefect 0.10.1 for the correction"}, "notes": ["An electron that might trap itself beside it wasn't sought. Only the nearest neighbours are listed, so longer bonds may be left out.", "HSE06 may make the gap of a non-magnetic compound of Fe far too wide, as it does pyrite's by over 1 eV, so levels may lie nearer one edge or both than is given.", "The remaining notes are on the crystal's structure and ground state.", "r²SCAN leaves the 4f electron of trivalent Ce at the Fermi level, which can make an insulator a metal. A partly filled 4f shell has several states in r²SCAN, and a calculation can end in one that is up to 0.1 eV per atom above the lowest."], "caution": "Some of these results are doubtful; see the notes after them.", "structure": {"cell": {"a": 7.761}, "sites": [["Ce", "2a", 0, 0, 0], ["Fe", "8c", 0.25, 0.25, 0.25], ["P", "24g", 0, 0.151, 0.3513]], "relaxed_in": "r²SCAN", "starting_structure": "a calculated one from the Materials Project"}, "values": {"host_band_gap_eV": 1.15, "stable_charges": null, "transition_levels": [{"charges": "0/-1", "above_valence_band_eV": null, "below_conduction_band_eV": null}]}, "ground_state": {"method": "r²SCAN", "program": "our DFT code", "energy_above_hull_meV_per_atom": 0, "magnetic_order": "none"}, "notes_on_the_results": {"notes": ["Charges from +2 to −2 were calculated, in a supercell of 68 atoms whose images lie 11.0 Å apart. There, at one mean-value k-point, away from Γ, VASP relaxed 15 defect structures with PBEsol, and then, with r²SCAN, the best at each charge that the defect held. A relaxation stops, often at its first step in the second functional, once it is predicted to gain under 4 meV more in the first or 8 meV in the second, and that gain is counted. One that runs out of steps may have up to 50 meV left. The size correction (after Kumagai and Oba) uses a static permittivity of 38.", "VASP then ran HSE06 on two of the defect's structures and on the perfect cell, with the atoms held. Those are the states that were stable in r²SCAN or might become so, and the hybrid hasn't tested any other charge. The valence-band top is the perfect cell's highest level, moved by r²SCAN's step from its k-point to the true top, and the gap of 1.2 eV is HSE06's by our DFT code.", "As the Fermi level rises through the gap, the defect's charge seems to go from 0 to −1. (0/−1) isn't settled: at a charge of 0, a further hole may well be held like the one before it, but this method can't show by how much. It isn't known whether the defect can turn positive.", "Counting from the valence-band top, the study from r²SCAN's energies, in the same gap, has no level in the gap.", "At a charge of −1, with one unpaired electron and 77% of the atoms' spin on four Ce, it has 2 Fe at 2.29 Å and 2 P at 2.39 Å, where P had 2 Fe at 2.23 Å and 2 P at 2.31 to 2.34 Å.", "At a charge of −1 the host's own atoms have taken moments in the hybrid, which the runs without spin lack. That can make it far too stable, so these levels and energies can't be trusted. Much of the conduction-band bottom lies on Ce, whose 4f levels r²SCAN misplaces, so the defect's levels are less sure than usual.", "These further numbers aren't settled. By HSE06's own states, at 0 and −1, (0/−1) lies 0.51 eV inside the valence band.", "The remaining notes are on the crystal's structure and ground state.", "At its size, the gap in r²SCAN is typically 20 to 40% too narrow, by our tests, and can be under half the real one."], "on_the_method": {"known_error": "This sort of defect wasn't checked systematically, but donors' levels deeper than 0.1 eV were 0.3 eV from measured ones on average, and anion vacancies' 0.5 eV."}}, "run_times": {"this_property": ["Our DFT code, r²SCAN single point (17 atoms, 4×4×4 k-mesh): 22 s on 4 vCPUs (Intel Xeon Platinum 8175M).", "Our DFT code, HSE06 single point with band energies (17 atoms, 4×4×4 k-mesh, bands at 1 k-point): 54 s on 16 vCPUs (Intel Xeon).", "Our DFT code, r²SCAN single point with band energies (17 atoms, 5×5×5 k-mesh, bands at 4 k-points): 10 s on 4 vCPUs (Intel Xeon).", "Our DFT code, r²SCAN DFPT Γ-point phonons, permittivity and Born charges with their ground state (17 atoms, 6×6×6 k-mesh, 8×8×8 k-mesh for the field's response in a reduced basis): 9.9 min on 16 vCPUs (AMD EPYC).", "pydefect, finite-size charge corrections, 14 runs: 2 to 3 s each on 4 vCPUs, summing to 34 s.", "Its runs, timed or not, include those on the perfect crystal, and the semilocal search for the defect's structures."]}}